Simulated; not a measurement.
{"fragment": "I", "formula": "I", "covered_by": "Cl*, 10 in the cell, or 8.1 a nm²", "face": "tetragonal MoSi₂(112)", "about": "Part of a network of reactions for the thermal atomic layer deposition of MoSi2 on itself. The slab was cut from the crystal at rev-vdW-DF2's lattice (a = 3.215, c = 7.867 Å), and is 8.3 Å thick, with its lowest 57% of atoms held and Si outermost. In rev-vdW-DF2 it had the lowest surface energy of 19 endings of 9 low-index faces that aren't polar, each in its smallest cell, at chemical potentials midway between those of the film's equilibria with its two neighbouring solids. In rev-vdW-DF2's tests of this slab with Cl, CO and an adatom, a finer k-mesh than the energies' moved an energy of adsorption by up to 0.02 eV (1.8%), a wider cell (where the site was the same) by 0.03 eV (2.3%), and more held layers by 0.09 eV (7.4%), where the percentages are of those energies' mean size. Its outer atoms shift off their symmetric places, in patterns that lie within 0.02 eV a cell of one another. The film is taken to be this form of the crystal, though it may grow in another, or be amorphous.", "method": "Plane-wave PAW DFT in our DFT code. rev-vdW-DF2 made the structures and vibrations, from starts that learned potentials proposed, and r²SCAN+rVV10, optB88-vdW and RPBE are single points on those structures. optB88-vdW is close kin to rev-vdW-DF2, so their agreement shows little. RPBE has no dispersion, so it binds large fragments too weakly, to the slab and to each other. A star marks what is adsorbed. Energies are electronic, with no zero-point energy unless they say so. PET-MAD ran with D3 dispersion. The slab is Mo24Si60, with its lowest 48 atoms held, in a cell of 1.24 nm² by 25 Å, with a dipole correction. Its k-mesh is 2×2 shifted for structures and 3×3 for energies, which are extrapolated from a Gaussian smearing of 0.2 eV. Each energy had a search for lower electronic states. rev-vdW-DF2's also tested for a magnet, and the other methods have spin only where it found one. In a bond or a structure the slab's atoms are marked (s) and the layer's (l), and z is from the slab's highest atom under the layer alone. Atoms count as bonded within 1.22 times the sum of their covalent radii plus 0.1 Å, and hollows of different stacking aren't told apart. Wavenumbers are with the slab held still, so by the reduced mass the stretch of a bond to one of its atoms is too low, by up to about half where that atom is much the lighter. The layer is held still too, so the stretch of a heavy atom's bond to one of its light atoms can be several times too low. The layer's copies are spectators, and whatever the equation names is added to them. Every structure has that same count, which stay whole on the slab but are arranged anew, and its energy is taken against the layer alone, as its own search arranged it, which needn't be the lowest way. What is added can squeeze the spectators into the rest of a small cell, which can cost more than on a wide face at this coverage. Only a metal atom that is added, bare or in a complex, may bond to spectators, and not if one of its ligands is their like. Any other bond to one counts as another species, and so as another step. Whether such a layer would form, or last at a process's temperature, isn't tested here.", "the_layer_alone_in_rev-vdW-DF2": {"copies_by_their_bonds": {"Cl to 1 Si": 7, "Cl to 1 Mo and 1 Si": 3}, "it_rebuilds_the_face": "It moves atoms of the slab by up to about 1.3 Å."}, "known_errors": ["Against 9 binding energies of H, O and small molecules on Ru, Rh and Ir, derived from measurements, the mean absolute error was 0.33 eV (29% of the mean size) in rev-vdW-DF2, 0.49 (43%) in r²SCAN+rVV10, 0.33 (29%) in optB88-vdW and 0.29 (25%) in RPBE. In rev-vdW-DF2, all of them were too strong. RPBE's error is mostly that of NH₃ and two alkanes, which it binds too weakly or not at all. In rev-vdW-DF2, 7 differences between them of over 0.2 eV (0.61 on average) were 25% off, and 100% had the right sign. So rev-vdW-DF2 missed our pass mark (0.2 eV and 25%, with differences under 50% off and 85% right in sign). Trends between faces are barely tested. No measured case had a halogen, a precursor or a large ligand, or was on Mo or a compound.", "That check is of clean faces. Among spectators only two values were checked, water's binding among O on Ru and CO's barrier to burning among O on Rh (with 0.44 of a layer, against the measured 0.5), and the mean absolute error was 0.18 eV (20% of the mean size) in rev-vdW-DF2, 0.33 (37%) in r²SCAN+rVV10, 0.18 (21%) in optB88-vdW and 0.27 (30%) in RPBE. These are too few for a pass.", "A lower arrangement may exist. A fragment that is no step's reactant has seldom had such a start.", "Of 161 random states and tops on covered faces, a search twice as long from another seed found one lower by over 0.1 eV for 29 (18%), by 1.12 eV at most, and only a higher one for 25. It found one for 1 of the 2 that had none.", "In 14 random cases with no spin in the narrower cells, VASP's r²SCAN+rVV10 gave the saddles' heights over their two ends within 0.008 eV of this program's on average (1.0% of their mean size), and 0.04 eV at worst."], "search": "The learned potential PET-MAD relaxed 118 starts, and then 64 changes to the lowest. Some were set aside, as one of the slab's atoms left its site (8 starts). Another learned potential relaxed the lowest again. DFT relaxed 4 of the proposed structures.", "reaction": "I(g) → I*", "its_energy_eV": {"covered": {"rev-vdW-DF2": -1.47, "r²SCAN+rVV10": -1.5, "optB88-vdW": -1.44, "RPBE": -0.51, "range": "0.99 eV, 80% of their mean size (0.06 eV without RPBE)", "signs": "agree"}, "clean": {"rev-vdW-DF2": -2.72, "r²SCAN+rVV10": -2.79, "optB88-vdW": -2.73, "RPBE": -2.32}}, "rise_from_the_clean_face_eV": {"rev-vdW-DF2": 1.24, "r²SCAN+rVV10": 1.29, "optB88-vdW": 1.29, "RPBE": 1.82, "range": "0.58 eV, 41% of their mean size (0.05 eV without RPBE)", "signs": "agree"}, "in_rev-vdW-DF2": {"bonded": "I to 1 Si", "bonded_on_the_clean_face": "I to 1 Si", "bonds_to_the_slab_Å": {"I1–Si(s)": [2.49]}, "bader_charge_e": -0.37, "work_function_eV": {"the_layer_alone": 5.7, "with_it": 5.55}, "to_the_nearest_spectators_Å": ["I1–Cl(l) 3.59", "I1–Cl(l) 3.73", "I1–Cl(l) 3.76"], "structure_Å": "I1 0.00 0.00 1.85; Si(s) -0.06 0.36 -0.61; Cl(l) -0.24 3.54 1.26; Cl(l) -2.74 -1.99 0.28; Cl(l) 0.39 -3.42 0.32"}, "notes_on_the_results": {"doubts": ["I*, with the layer, moves an atom of the slab by about 1.34 Å, so it doesn't simply lie on the face as that was cut."]}, "run_times": ["a search for a fragment's layers with the learned potential PET-MAD (102 atoms): 1,778 s on 16 vCPUs (AMD EPYC).", "anneals by molecular dynamics, and relaxations with a learned potential, and not DFT (94 atoms): 93 s on one shared H100.", "relaxations with a learned potential, and not DFT, 2 runs (94 to 95 atoms): 1 s each on one shared H100.", "rev-vdW-DF2 relaxation of a slab in our DFT code, 9 runs (94 to 95 atoms): 45 to 223 s each on 16 vCPUs (AMD EPYC, Intel Xeon).", "rev-vdW-DF2 single point on a slab in our DFT code, with a search for lower electronic states, 4 runs (94 to 95 atoms): 82 to 278 s each on 16 vCPUs (AMD EPYC, Intel Xeon).", "a search for a fragment's poses with the learned potential PET-MAD (85 atoms): 69 s on 16 vCPUs (AMD EPYC).", "a search for a fragment's poses among spectators with the learned potential PET-MAD (95 atoms): 617 s on 16 vCPUs (AMD EPYC).", "r²SCAN+rVV10 single point on a slab in our DFT code, with a search for lower electronic states, 2 runs (94 to 95 atoms): 91 to 110 s each on 16 vCPUs (AMD EPYC).", "optB88-vdW single point on a slab in our DFT code, with a search for lower electronic states, 2 runs (94 to 95 atoms): 32 to 42 s each on 16 vCPUs (AMD EPYC).", "RPBE single point on a slab in our DFT code, with a search for lower electronic states, 2 runs (94 to 95 atoms): 29 to 65 s each on 16 vCPUs (AMD EPYC, Intel Xeon).", "rev-vdW-DF2 force constants of an adsorbate by finite differences in our DFT code (95 atoms): 82 s on 16 vCPUs (AMD EPYC)."]}